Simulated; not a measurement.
{"formula": "TbPO4", "space_group": "I4_1/amd", "property": "the elastic constants, and the bulk, shear and Young's moduli, in a hybrid", "method": {"name": "small strains in a hybrid, starting from the crystal as relaxed in HSEsol", "program": "dft", "run_in": "HSEsol", "as_run": ["The DFT code strained the relaxed crystal in HSEsol. Its stresses are corrected for a coarse k-mesh by runs of r²SCAN."], "in_general": "The crystal is strained slightly along each independent direction, in the hybrid that relaxed it and its own magnetic order. Each cell's atoms are relaxed on a coarse k-mesh, and r²SCAN's change of stress on a fine one corrects for that, except in a magnetic or correlated insulator, or where a strain nearly closes r²SCAN's gap. The moduli are Hill's means at 0 K. The DFT code relaxes the crystal and each strained cell's atoms, and gives the stresses. Our own scripts combine them and fit the constants.", "caveats": ["Our PAW files hold the 4f electrons of Tb in the core, as those of a trivalent ion, so its 4f moments and levels are left out unless a method treats that shell by name."]}, "notes": ["The DFT code strained the relaxed crystal in HSEsol. Its stresses are corrected for a coarse k-mesh by runs of r²SCAN."], "caution": "Some of these results are doubtful; see the notes after them.", "values": {"bulk_modulus_in_GPa": 160, "shear_modulus_in_GPa": 66, "Young's_modulus_in_GPa": 175}, "structure": {"origin_choice": 2, "cell": {"a": 6.88, "c": 5.995}, "sites": [["Tb", "4a", 0, 0.75, 0.125], ["P", "4b", 0, 0.25, 0.375], ["O", "16h", 0, 0.0756, 0.2158]], "relaxed_in": "HSEsol", "starting_structure": "a measured one from the Crystallography Open Database"}, "notes_on_the_results": {"notes": ["Elastic constants in GPa (atoms relaxed under strains of about 1%, x along a and y in the plane of a and b): C₁₁ = 298, C₁₂ = 33.0, C₁₃ = 105, C₃₃ = 397, C₄₄ = 76.4, C₆₆ = 16.6.", "A polycrystal, by Hill's mean: bulk modulus 160 GPa, shear modulus 66.2 GPa, Young's modulus 175 GPa, Poisson's ratio 0.32. The crystal is so anisotropic that the mean is only a rough guide, since Reuss's and Voigt's bounds put the shear modulus between 48.6 and 83.9 GPa.", "Held at the hybrid's lattice and not its own, and with its atoms relaxed, r²SCAN gives a bulk modulus of 171 GPa and a shear modulus of 66.0 GPa."]}, "run_times": {"this_calculation": ["r²SCAN relaxation in a fixed cell for the elastic constants, 3 runs (12 atoms, 5×5×5 k-mesh, 5 steps): 20 to 26 s each on 4 vCPUs (AMD EPYC), summing to 71 s.", "r²SCAN relaxation in a fixed cell for the elastic constants, 2 runs (12 atoms, 5×5×5 k-mesh, 6 steps): 11 to 23 s each on 16 vCPUs (AMD EPYC).", "HSEsol relaxation in a fixed cell for the elastic constants, 4 runs (12 atoms, 3×3×3 k-mesh): from 22 s (3 steps) to 55 s (4 steps) on 16 vCPUs (AMD EPYC), summing to 2.3 min.", "r²SCAN single point for the elastic constants, 8 runs (12 atoms): from 2 s (3×3×3 k-mesh) to 6 s (5×5×5 k-mesh) on 4 vCPUs (AMD EPYC), summing to 28 s.", "Together these used 53 vCPU-minutes."]}}